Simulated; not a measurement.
{"property": "hyperfine couplings of a paramagnetic defect, as ESR and ENDOR would see them", "host": "β-Si₃N₄", "formula": "Si3N4", "defect": "C on a site of Si next to O on a site of N", "symbol": "C_Si–O_N", "charge": -2, "spin_S": "1/2", "lies_on": "site 2 of N's 2 kinds (3 Si at a mean 1.74 Å in the crystal)", "method": "Every coupling is calculated by DFT, and not measured, in the plane-wave PAW program VASP 6.6.1 (a patched build), with the tensors as in Szász, Hornos, Marsman and Gali (Phys. Rev. B 88, 075202). Each is under its method's name: the screened hybrid HSE06; DD-PBE0, an unscreened hybrid with a share of 1/ε∞ = 0.248 of exact exchange (with ε∞ from r²SCAN in our DFT code); the meta-GGA r²SCAN; or the GGA PBEsol. With less exact exchange a trapped carrier tends to spread further. The cell has 168 sites, on r²SCAN's lattice from our DFT code, with the Γ point alone, a cutoff of 400 eV and the PAW files C, N, O and Si_GW. The starting structure and the spin came from an earlier search over sites, shapes and spins, in r²SCAN and HSE06 in our DFT code. HSE06 relaxed it at that spin, aiming at forces under 0.05 eV/Å. Each method was then made self-consistent at that one structure and spin, from HSE06's orbitals. The contact term includes VASP's perturbative term for the core's polarisation at C, N and O, which VASP finds with a GGA's potential in every method. It leaves out the frozen core's polarisation at Si. The calculation is scalar-relativistic, with no spin–orbit coupling, and so has no g shift and no orbital term. It has no vibrations either. Nuclear spins, moments and abundances are from EasySpin's table, after Stone (IAEA INDC(NDS)-0658 and 0650).", "lab_check": "For nuclei other than transition-metal guests' own, the method passed its check against 73 measured couplings of 45 centres: HSE06's median error in a coupling's size was 7%, with 65 within 30%. DD-PBE0's was 7%, r²SCAN's 10% and PBEsol's 19%. HSE06's median error in 16 measured quadrupole couplings' sizes was 8%, and 58 of 71 centres had the point group of their source's model. Signs weren't checked, and many of the measured values were read from abstracts or from others' tables. Another 8 measured centres have no finished calculation.", "known_error": "In tests in HSE06 on a few centres, the largest coupling of the atom with the most spin changed by up to 7% in a cell twice as large (5 centres, in SiC, AlN, Si₃N₄ and HfO₂), by up to 3% with a higher cutoff and finer grids (9 centres), and by under 1% when relaxed further (10). In the first two of those tests, weaker couplings changed by up to 11% and 6%. All of those were at the Γ point. For five more centres in smaller cells of InGaZnO₄, In₂O₃ and ZnO, three of them at a mean-value point, the higher cutoff and finer grids changed none by over 4%. In narrower gaps the spin reaches further, and the errors are larger: for Se⁺ in Si, in PBEsol, 512 sites on a mesh changed the nearest Si's coupling by about 20%, and a weaker one by over a factor of two. Each PAW file was tested on a few small radicals or free ions, against all-electron X2C in PySCF in the same functional, with the coupling's operator by our own code. Each isotope below has VASP's error in a for the worst test with s-like spin, and for the worst with pure p or d spin, whose a comes from polarisation alone, where there was such a test. Those errors are percentages of the all-electron HSE06 value, and a positive one lies on the side away from zero. With p or d spin, much of r²SCAN's and PBEsol's difference from HSE06 in a is this error in the core's treatment, so b and the atoms' spins compare the functionals more fairly. The field gradients weren't tested in that way. Quadrupole couplings of B, Zn, Ga, Ge and In may be somewhat off. Searching 61 defects again, with three times the random moves, found a lower state at 7 of their 183 stable charges (4%).", "definitions": "Couplings are for H = S·A·I, with the state's whole spin S, and include the sign of the isotope's magnetic moment. The isotropic part a is the contact term. The axial part b is half of the dipolar principal value of largest size, so an axial tensor has a + 2b along its axis and a − b across it. At g = 2, 28.0 MHz splits a line by 1 mT. Vzz is the electric field gradient's principal value of largest size, and η is |Vxx − Vyy|/|Vzz|. In the methods other than HSE06, b and Vzz are from the principal values whose axes lie nearest to HSE06's. An atom's spin is the net spin, in electrons, of all the space that is nearer to it than to any other atom, so a vacancy's is shared among its neighbours. The parts by angular momentum are those within its PAW sphere, which misses much of a diffuse orbital and can take in some of a neighbour's. Places are in Å from the defect's middle. They and the axes are in the Cartesian frame of the primitive cell below. A small v is a vacancy.", "structure_in_HSE06": {"in_words": "One O lies 0.60 Å from a 3-fold site of N, with 2 Si at 1.59 to 1.64 Å. One C lies 0.97 Å from a 4-fold site of Si, with 2 N at 1.45 to 1.46 Å and 1 Si at 1.95 Å. Those two atoms are 2.40 Å apart.", "atoms_as_element_x_y_z_spin": ["O -0.84 0.62 -0.59 0.03", "C 0.84 -0.62 0.59 0.70", "N 1.83 0.26 1.17 0.03", "N 0.55 -1.93 1.16 0.08", "Si -2.34 1.03 -0.26 0.00", "Si 0.32 -0.31 -1.26 0.00"]}, "spin_on_all_atoms_by_element": {"HSE06": {"C": 0.7, "N": 0.18, "O": 0.03, "Si": 0.09}, "DD-PBE0": {"C": 0.7, "N": 0.18, "O": 0.03, "Si": 0.09}, "r²SCAN": {"C": 0.7, "N": 0.18, "O": 0.03, "Si": 0.09}, "PBEsol": {"C": 0.63, "N": 0.22, "O": 0.03, "Si": 0.12}}, "isotopes": {"¹³C": {"I": "1/2", "γ/2π_MHz/T": 10.708, "natural_abundance_percent": 1.07, "tests_on_radicals": {"with s-like spin": {"all_electron_a_in_HSE06_MHz": 288, "VASP's_error_percent": {"HSE06": 1, "r²SCAN": 9, "PBEsol": 5}}, "with pure p spin": {"all_electron_a_in_HSE06_MHz": 83.2, "VASP's_error_percent": {"HSE06": 5, "r²SCAN": 40, "PBEsol": 19}}, "VASP's_error_in_b_in_HSE06_percent": 3}}, "¹⁷O": {"I": "5/2", "γ/2π_MHz/T": -5.774, "Q_barn": -0.0256, "natural_abundance_percent": 0.038, "tests_on_radicals": {"with s-like spin": {"all_electron_a_in_HSE06_MHz": -275, "VASP's_error_percent": {"HSE06": 3, "r²SCAN": 15, "PBEsol": 6}}, "with pure p spin": {"all_electron_a_in_HSE06_MHz": -58.8, "VASP's_error_percent": {"HSE06": 5, "r²SCAN": 69, "PBEsol": 19}}, "VASP's_error_in_b_in_HSE06_percent": 2}}, "²⁹Si": {"I": "1/2", "γ/2π_MHz/T": -8.465, "natural_abundance_percent": 4.6832, "tests_on_radicals": {"with s-like spin": {"all_electron_a_in_HSE06_MHz": -416, "VASP's_error_percent": {"HSE06": 1, "r²SCAN": -5, "PBEsol": 2}}, "with pure p spin": {"all_electron_a_in_HSE06_MHz": -145, "VASP's_error_percent": {"HSE06": 3, "r²SCAN": -15, "PBEsol": 8}}, "VASP's_error_in_b_in_HSE06_percent": -1}}, "¹⁴N": {"I": "1", "γ/2π_MHz/T": 3.078, "Q_barn": 0.02044, "natural_abundance_percent": 99.632, "tests_on_radicals": {"with s-like spin": {"all_electron_a_in_HSE06_MHz": 127, "VASP's_error_percent": {"HSE06": 2, "r²SCAN": 13, "PBEsol": 5}}, "with pure p spin": {"all_electron_a_in_HSE06_MHz": 26.2, "VASP's_error_percent": {"HSE06": 6, "r²SCAN": 67, "PBEsol": 22}}, "VASP's_error_in_b_in_HSE06_percent": 3}}}, "about_the_shells": "No symmetry was imposed on the runs. The approximate point group has those of the crystal's operations that keep the nearby atoms within 0.07 Å (0.2 Å in a flexible network, if its bonds match), and the main spins and their couplings within 15%, in HSE06 or on a mesh if one was run. Spins and tensors are averaged over it, since the supercell and its k-point often have less symmetry than the defect. Where they split like nuclei by more than that, the group found is too low. A shell is the nuclei of one element that lie about as far from the defect's middle and whose principal values match within about 5% of the largest, by symmetry or by chance. Its values are their mean, and its place, neighbours and axis are those of one of them. Only the defect's own atoms, those with the most spin and the most strongly coupled are given, and none that lies nearly as close to the defect's image in the next cell. The values are for one frozen structure, whose spin can be gathered on fewer atoms than ESR finds. A real centre that hops or tunnels between like distortions shows their average, and one on another of the host's sites may differ.", "approximate_point_group": "C1", "shells": [{"nucleus": "¹³C", "count": 1, "role": "the defect's own and the one with the most spin in HSE06", "place_Å": "0.84 -0.62 0.59", "neighbours": "2 N at 1.45 to 1.46 Å and 1 Si at 1.95 Å", "spin_on_each_atom": {"HSE06": 0.699, "DD-PBE0": 0.7, "r²SCAN": 0.703, "PBEsol": 0.626}, "spin_in_its_sphere_in_HSE06": {"s": 0.038, "p": 0.404}, "isotropic_a_MHz": {"HSE06": 177, "DD-PBE0": 176, "r²SCAN": 239, "PBEsol": 133}, "core's_part_of_a_in_HSE06_MHz": -88.9, "axial_b_MHz": {"HSE06": 76.9, "DD-PBE0": 77.0, "r²SCAN": 80.3, "PBEsol": 68.5}, "principal_values_in_HSE06_MHz": [330, 100.0, 99.5], "axis_of_b_in_HSE06": "0.80 -0.47 -0.38"}, {"nucleus": "¹⁷O", "count": 1, "role": "the defect's own", "place_Å": "-0.84 0.62 -0.59", "from_the_nearest_atom_with_the_most_spin_Å": 2.4, "neighbours": "2 Si at 1.59 to 1.64 Å", "spin_on_each_atom": {"HSE06": 0.029, "DD-PBE0": 0.029, "r²SCAN": 0.029, "PBEsol": 0.032}, "spin_in_its_sphere_in_HSE06": {"s": 0.003, "p": 0.017}, "isotropic_a_MHz": {"HSE06": -26.9, "DD-PBE0": -27.0, "r²SCAN": -27.4, "PBEsol": -28.8}, "core's_part_of_a_in_HSE06_MHz": 2.62, "axial_b_MHz": {"HSE06": -4.31, "DD-PBE0": -4.32, "r²SCAN": -4.53, "PBEsol": -4.5}, "principal_values_in_HSE06_MHz": [-35.6, -22.9, -22.4], "axis_of_b_in_HSE06": "0.56 -0.37 0.74", "quadrupole_coupling_eQVzz/h_MHz": {"HSE06": -5.08, "DD-PBE0": -5.07, "r²SCAN": -4.89, "PBEsol": -4.69}, "η_in_HSE06": 0.66}, {"nucleus": "²⁹Si", "count": 1, "place_Å": "3.27 -0.66 1.23", "from_the_nearest_atom_with_the_most_spin_Å": 2.51, "neighbours": "4 N at 1.71 to 1.74 Å", "spin_on_each_atom": {"HSE06": 0.023, "DD-PBE0": 0.023, "r²SCAN": 0.023, "PBEsol": 0.025}, "spin_in_its_sphere_in_HSE06": {"s": 0.007, "p": 0.009, "d": 0.003}, "isotropic_a_MHz": {"HSE06": -63.1, "DD-PBE0": -63.2, "r²SCAN": -66.4, "PBEsol": -65.4}, "axial_b_MHz": {"HSE06": -3.78, "DD-PBE0": -3.79, "r²SCAN": -3.87, "PBEsol": -3.76}, "principal_values_in_HSE06_MHz": [-70.7, -59.4, -59.3], "axis_of_b_in_HSE06": "-0.53 0.81 -0.24"}, {"nucleus": "²⁹Si", "count": 1, "place_Å": "0.32 -0.31 -1.26", "from_the_nearest_atom_with_the_most_spin_Å": 1.95, "neighbours": "1 O at 1.64 Å, 3 N at 1.75 to 2.08 Å and 1 C at 1.95 Å", "spin_on_each_atom": {"HSE06": -0.004, "DD-PBE0": -0.004, "r²SCAN": -0.008, "PBEsol": 0.0}, "spin_in_its_sphere_in_HSE06": {"s": -0.004, "p": -0.008, "d": 0.001}, "isotropic_a_MHz": {"HSE06": 36.7, "DD-PBE0": 36.7, "r²SCAN": 41.4, "PBEsol": 28.6}, "axial_b_MHz": {"HSE06": 1.63, "DD-PBE0": 1.63, "r²SCAN": 1.98, "PBEsol": 1.03}, "principal_values_in_HSE06_MHz": [40.0, 35.7, 34.5], "axis_of_b_in_HSE06": "0.03 -0.18 0.98"}, {"nucleus": "²⁹Si", "count": 1, "place_Å": "1.95 2.01 1.21", "from_the_nearest_atom_with_the_most_spin_Å": 2.92, "neighbours": "4 N at 1.74 to 1.76 Å", "spin_on_each_atom": {"HSE06": 0.018, "DD-PBE0": 0.018, "r²SCAN": 0.019, "PBEsol": 0.022}, "spin_in_its_sphere_in_HSE06": {"s": 0.004, "p": 0.006, "d": 0.003}, "isotropic_a_MHz": {"HSE06": -33.4, "DD-PBE0": -33.5, "r²SCAN": -36.1, "PBEsol": -37.7}, "axial_b_MHz": {"HSE06": -2.78, "DD-PBE0": -2.78, "r²SCAN": -2.93, "PBEsol": -3.02}, "principal_values_in_HSE06_MHz": [-38.9, -31.0, -30.2], "axis_of_b_in_HSE06": "0.47 0.77 -0.42"}, {"nucleus": "²⁹Si", "count": 1, "place_Å": "0.45 -2.82 2.66", "from_the_nearest_atom_with_the_most_spin_Å": 3.04, "neighbours": "4 N at 1.72 to 1.77 Å", "spin_on_each_atom": {"HSE06": 0.023, "DD-PBE0": 0.023, "r²SCAN": 0.025, "PBEsol": 0.028}, "spin_in_its_sphere_in_HSE06": {"s": 0.002, "p": 0.006, "d": 0.006}, "isotropic_a_MHz": {"HSE06": -17.8, "DD-PBE0": -17.8, "r²SCAN": -21.4, "PBEsol": -24.2}, "axial_b_MHz": {"HSE06": -2.61, "DD-PBE0": -2.6, "r²SCAN": -2.84, "PBEsol": -3.0}, "principal_values_in_HSE06_MHz": [-23.1, -15.4, -15.0], "axis_of_b_in_HSE06": "-0.65 0.67 -0.36"}, {"nucleus": "²⁹Si", "count": 1, "place_Å": "0.46 -2.96 -0.23", "from_the_nearest_atom_with_the_most_spin_Å": 2.51, "neighbours": "4 N at 1.72 to 1.74 Å", "spin_on_each_atom": {"HSE06": 0.007, "DD-PBE0": 0.007, "r²SCAN": 0.007, "PBEsol": 0.01}, "spin_in_its_sphere_in_HSE06": {"s": 0.001, "p": 0.001, "d": 0.003}, "isotropic_a_MHz": {"HSE06": -10.3, "DD-PBE0": -10.4, "r²SCAN": -10.5, "PBEsol": -9.76}, "axial_b_MHz": {"HSE06": -0.95, "DD-PBE0": -0.95, "r²SCAN": -0.99, "PBEsol": -0.89}, "principal_values_in_HSE06_MHz": [-12.2, -10.0, -8.71], "axis_of_b_in_HSE06": "0.33 0.22 0.92"}, {"nucleus": "¹⁴N", "count": 1, "place_Å": "0.55 -1.93 1.16", "from_the_nearest_atom_with_the_most_spin_Å": 1.46, "neighbours": "1 C at 1.46 Å and 2 Si at 1.74 Å", "spin_on_each_atom": {"HSE06": 0.076, "DD-PBE0": 0.076, "r²SCAN": 0.072, "PBEsol": 0.086}, "spin_in_its_sphere_in_HSE06": {"s": -0.001, "p": 0.03}, "isotropic_a_MHz": {"HSE06": -2.74, "DD-PBE0": -2.83, "r²SCAN": 1.55, "PBEsol": -3.73}, "core's_part_of_a_in_HSE06_MHz": -2.95, "axial_b_MHz": {"HSE06": 3.84, "DD-PBE0": 3.84, "r²SCAN": 3.62, "PBEsol": 3.91}, "principal_values_in_HSE06_MHz": [-7.03, -6.12, 4.94], "axis_of_b_in_HSE06": "0.92 -0.36 -0.15", "quadrupole_coupling_eQVzz/h_MHz": {"HSE06": -3.08, "DD-PBE0": -3.09, "r²SCAN": -3.07, "PBEsol": -2.79}, "η_in_HSE06": 0.73}], "agreement_between_methods": {"about": "Each is against HSE06. The overlap is 1 − Σ|s − s′|/Σ(|s| + |s′|) over all atoms, and is 1 where their spins are the same. The counts and the mean are over the shells above that have a principal value of 5 MHz or more in HSE06, and the mean is of the changes' sizes, in the principal value whose axis lies nearest to that of HSE06's largest. DD-PBE0 has nearly HSE06's share of exact exchange in this host, so their agreement is little test.", "DD-PBE0": {"overlap_of_the_atoms'_spins": 1.0, "shells_with_the_same_sign_of_a": "8 of 8", "same_strongest_shell": true, "mean_change_in_the_largest_principal_value_percent": 0}, "r²SCAN": {"overlap_of_the_atoms'_spins": 0.99, "shells_with_the_same_sign_of_a": "7 of 8", "same_strongest_shell": true, "mean_change_in_the_largest_principal_value_percent": 16}, "PBEsol": {"overlap_of_the_atoms'_spins": 0.93, "shells_with_the_same_sign_of_a": "8 of 8", "same_strongest_shell": true, "mean_change_in_the_largest_principal_value_percent": 14}}, "host_crystal": {"space_group": "P6_3/m", "primitive_cell_Å": ["0.0000 0.0000 -2.9061", "3.8027 -6.5865 0.0000", "-7.6055 0.0000 0.0000"], "supercell_matrix": [[0, 2, 1], [0, 1, -1], [-4, -1, 0]], "nearest_image_Å": 13.2}, "run_times": ["a rough start in PBEsol or PBEsol+U, an HSE06 relaxation, and the couplings in HSE06 and then in the three other methods, in VASP (168 atoms): 3,031 s on 16 vCPUs (AMD EPYC)."]}